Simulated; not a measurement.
{"formula": "La6Ni2Pd", "space_group": "Immm", "property": "orbital make-up of the electronic states", "method": {"name": "r²SCAN, with Löwdin's projections of the states", "program": "our DFT code", "known_error": "In our tests on 61 crystals, our DFT code and VASP agreed within 0.05 eV on a centre and 1 point on a share nine times in ten, but another choice of orbitals often changes a share by 10 to 60% of itself, and typically moves a centre by 0.1 eV, or by 0.3 for an early metal's d and 0.7 for a metal's p."}, "notes": ["Our DFT code projects the states on free atoms' orbitals, made orthogonal by Löwdin's method, and our own script averages over energy, so counts and shares are approximate.", "A shell's centre is the mean energy of the middle 80% of its filled states, over all its element's atoms, and its marks are the means around their 10% and 90% points. Its count includes its share of the bonds, so a formally empty shell has one too.", "Energies are from the Fermi level, and states are counted down to −12 eV, or −17 for La 5d. A shell may have gaps between its marks, so its centre is a mean and needn't be a level. Weight in a distant band can pull a mark far out, and the centre too.", "Densities of states are of both spins, and are converged to about 5%, except beside narrow peaks and in dips. Those at the Fermi level are averaged over about 0.1 eV, so beside a steep edge they take in its tail.", "The rest of the states lies in shells that aren't named, such as most elements' outer s, or in no orbital, as between the atoms. Most metals' empty p shells aren't projected on, so their neighbours' counts and shares take in part of that weight.", "The d shell of La is wide enough to take in part of the neighbours' states, so its weight in the filled states and at the Fermi level can be too high.", "The f shell of La is empty in the free atom, so its count is mixed in from other states, and its weight in the filled states and at the Fermi level depends much on the projection."], "structure": {"cell": {"a": 9.354, "b": 10.275, "c": 10.492}, "sites": [["La", "8l", 0, 0.2932, 0.1971], ["La", "8m", 0.2209, 0, 0.1651], ["La", "8n", 0.3099, 0.3267, 0], ["Ni", "4g", 0, 0.1256, 0], ["Ni", "4i", 0, 0, 0.3589], ["Pd", "2b", 0, 0.5, 0.5], ["Pd", "2d", 0.5, 0, 0.5]], "relaxed_in": "r²SCAN", "starting_structure": "a calculated one from the Alexandria database"}, "values": {"filled_shells": {"La 5d": {"electrons_per_atom": 2.3, "centre_eV": -1.51, "lower_mark_eV": -3.2, "upper_mark_eV": -0.3}, "La 4f": {"electrons_per_atom": 0.2, "centre_eV": -1.43, "lower_mark_eV": -3.0, "upper_mark_eV": -0.2}, "Ni 3d": {"electrons_per_atom": 8.8, "centre_eV": -2.11, "lower_mark_eV": -2.6, "upper_mark_eV": -1.4}, "Pd 4d": {"electrons_per_atom": 9.2, "centre_eV": -3.13, "lower_mark_eV": -3.6, "upper_mark_eV": -2.4}}, "states_at_the_fermi_level_per_eV_per_atom": 0.72, "mean_states_per_eV_per_atom_in_ranges_from_the_fermi_level": {"−1.5 to 0 eV": 0.91, "−0.3 to 0 eV": 0.85, "0 to 0.3 eV": 0.82, "0 to 1.5 eV": 1.38}, "shares_at_the_fermi_level_percent": {"La 5d": 71, "La 4f": 7, "Ni 3d": 6, "Pd 4d": 2, "the rest": 14}, "states_at_the_fermi_level_per_eV_per_atom_of_its_element": {"La 5d": 0.76, "La 4f": 0.076, "Ni 3d": 0.19, "Pd 4d": 0.12}}, "ground_state": {"method": "r²SCAN", "program": "our DFT code", "energy_above_hull_meV_per_atom": 24, "magnetic_order": "none"}, "notes_on_the_results": {"notes": ["Within 1.5 eV of the Fermi level the density of states, per eV and atom and averaged over about 0.1 eV, is highest (1.76) at +1.40 eV. Within 1.5 eV of the Fermi level it is lowest (0.72) at the Fermi level."]}, "run_times": {"this_property": ["Our DFT code, r²SCAN single point with density of states (18 atoms, 5×5×5 k-mesh, 10×10×10 k-mesh for the density of states): 88 s on 16 vCPUs (AMD EPYC)."]}}